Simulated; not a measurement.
{"formula": "MgAl2Si6O16", "space_group": "P1", "property": "relaxed structure and formation energy", "method": {"name": "r²SCAN", "program": "dft", "known_error": "On oxides and halides in our tests, it missed measured formation enthalpies by 0.07 eV per atom and volumes by 1% on average. Its competing phases and elements may have used any of our builds. Put on one zero, their energies agreed within 0.13 meV per atom in nine of ten, but about one magnetic run in fifty ended in another state."}, "notes": ["The hull is built from a list of measured and predicted phases of these elements, in the same method. Most of those were relaxed by a learned potential and then loosely by DFT, which in a few left the potential's cell as it was.", "A label such as Al1 counts that element's sites, in the structure's order.", "The formation energy is relative to hcp Mg, fcc Al, diamond Si and O₂ molecules.", "The gap in r²SCAN is typically 20 to 30% too narrow, by our tests."], "caution": "Some of these results are doubtful; see the notes after them.", "structure": {"cell": {"a": 4.937, "b": 8.611, "c": 8.105, "alpha": 88.45, "beta": 95.85, "gamma": 89.6}, "sites": [["Mg", "1a", 0.1102, 0.0631, 0.0101], ["Al", "1a", 0.3141, 0.6748, 0.9707], ["Al", "1a", 0.5419, 0.1837, 0.7588], ["Si", "1a", 0.0304, 0.3666, 0.8747], ["Si", "1a", 0.0011, 0.2798, 0.2604], ["Si", "1a", 0.2123, 0.5951, 0.3522], ["Si", "1a", 0.499, 0.0937, 0.3827], ["Si", "1a", 0.6981, 0.7682, 0.4659], ["Si", "1a", 0.8051, 0.8505, 0.8394], ["O", "1a", 0.1179, 0.8502, 0.9327], ["O", "1a", 0.1388, 0.4104, 0.3765], ["O", "1a", 0.1598, 0.5311, 0.8519], ["O", "1a", 0.2571, 0.2229, 0.8676], ["O", "1a", 0.3131, 0.6223, 0.1755], ["O", "1a", 0.2193, 0.1299, 0.2503], ["O", "1a", 0.455, 0.647, 0.4903], ["O", "1a", 0.426, 0.1187, 0.5648], ["O", "1a", 0.6315, 0.7215, 0.9188], ["O", "1a", 0.5833, 0.9171, 0.3475], ["O", "1a", 0.722, 1.0309, 0.8813], ["O", "1a", 0.7667, 0.3343, 0.7513], ["O", "1a", 0.8157, 0.8355, 0.6421], ["O", "1a", 0.7295, 0.2113, 0.326], ["O", "1a", 0.9394, 0.6926, 0.3763], ["O", "1a", 0.9397, 0.3244, 0.0655]], "relaxed_in": "r²SCAN", "before_relaxation": {"source": "a calculated one from the Materials Project", "space_group": "P1", "cell": {"a": 5.084, "b": 8.65, "c": 8.929, "alpha": 91.23, "beta": 90.66, "gamma": 91.55}, "sites": [["Mg", "1a", 0, 0, 0], ["Al", "1a", 0.2544, 0.659, 0.9473], ["Al", "1a", 0.5117, 0.1548, 0.7978], ["Si", "1a", 0.0077, 0.3054, 0.9434], ["Si", "1a", 0.0612, 0.2933, 0.2875], ["Si", "1a", 0.2235, 0.6589, 0.2926], ["Si", "1a", 0.5659, 0.1481, 0.434], ["Si", "1a", 0.7137, 0.8062, 0.4409], ["Si", "1a", 0.7337, 0.8113, 0.7957], ["O", "1a", 0.013, 0.795, 0.8914], ["O", "1a", 0.1453, 0.4742, 0.2831], ["O", "1a", 0.1503, 0.4688, 0.9472], ["O", "1a", 0.1928, 0.1614, 0.8791], ["O", "1a", 0.3066, 0.7276, 0.1324], ["O", "1a", 0.313, 0.1917, 0.3298], ["O", "1a", 0.4629, 0.6867, 0.4153], ["O", "1a", 0.4881, 0.1501, 0.606], ["O", "1a", 0.5201, 0.6798, 0.83], ["O", "1a", 0.6481, 0.9756, 0.3743], ["O", "1a", 0.6565, 0.9831, 0.8697], ["O", "1a", 0.7215, 0.3003, 0.8682], ["O", "1a", 0.793, 0.822, 0.6176], ["O", "1a", 0.8144, 0.2669, 0.3988], ["O", "1a", 0.9651, 0.7492, 0.3483], ["O", "1a", 0.9703, 0.2244, 0.1171]]}}, "values": {"formation_energy_eV_per_atom": -3.021, "energy_above_hull_meV_per_atom": 70, "cohesive_energy_eV_per_atom": 6.31, "band_gap_eV": 5.46, "gap_is_direct": false, "least_direct_gap_eV": 5.48, "density_g_per_cm3": 2.44, "volume_Å3_per_atom": 13.71, "magnetic_order": "none", "dimensions_of_bonding": 3, "is_polar": true, "nearest_neighbours_Å": {"Si–O": 1.57, "Al–O": 1.71, "Mg–O": 1.96}, "neighbours": {"Mg": "5 O (4 at 1.96 to 2.11 and 1 at 2.47 Å)", "Al1 and Al2": "4 O at 1.71 to 1.80 Å [AlO₄ tetrahedron, angles 104 to 115°]", "Si1, Si2, Si3, Si4, Si5 and Si6": "4 O at 1.57 to 1.68 Å [SiO₄ tetrahedron, angles 97 to 117°]", "O1, O4 and O11": "1 Si at 1.65 to 1.67 Å, 1 Al at 1.77 to 1.80 Å and 1 Mg at 1.96 to 2.11 Å", "O2, O7, O10 and O13": "2 Si at 1.60 to 1.65 Å (128 to 151° apart)", "O3, O5, O8, O9 and O12": "1 Si at 1.57 to 1.59 Å and 1 Al at 1.71 to 1.73 Å (Si–O–Al 128 to 161°)", "O6": "2 Si at 1.68 Å (125° apart) and 1 Mg at 2.06 Å", "O14 and O15": "2 Si at 1.60 to 1.62 Å (160 to 163° apart)", "O16": "2 Si at 1.61 and 1.68 Å (154° apart) and 1 Mg at 2.47 Å"}, "shortest_distances_of_other_pairs_Å": {"Mg–Si": 2.7, "Si–Si": 2.91, "Al–Si": 2.97, "Mg–Al": 3.25}, "lowest_mixture_of_other_formulas": [{"formula": "Mg2Al4Si5O18", "space_group": "Cccm", "share_of_atoms": 0.58, "formation_energy_eV_per_atom": -3.141, "structure_is_from": "the Materials Project"}, {"formula": "SiO2", "space_group": "P3_221", "share_of_atoms": 0.42, "formation_energy_eV_per_atom": -3.021, "structure_is_from": "the Materials Project"}], "energy_above_that_mixture_meV_per_atom": 70}, "notes_on_the_results": {"notes": ["DFT reaches this structure both by itself and after a learned potential has taken the relaxation's first steps. No distortion of lower symmetry was looked for, except any that an order of spins or orbitals brings, so the crystal may be unstable against one.", "The crystal's relaxation moved far from the starting structure.", "Through its 5 O, Mg shares edges with 3 Si, and corners with 3 Al and 1 Si. Through its 4 O, Al1 shares corners with 1 Mg and 4 Si. Through its 4 O, Al2 shares corners with 2 Mg and 4 Si. Through its 4 O, each Si shares an edge with 0 to 1 Mg, and corners with 0 to 1 Mg, 0 to 3 Al and 1 to 4 Si (Si–O–Si 125 to 163°).", "No moments survive from a start with parallel spins.", "The band gap is indirect, from the zone-boundary point k = (0.5, 0.5, 0) to Γ. The least direct gap lies at Γ. Here k is in the reciprocal axes of the conventional cell."]}, "run_times": {"relaxation_and_ground_state": ["The learned potential PET-MAD, first guess at the structure, which DFT may not use (25 atoms): 29 s on 4 vCPUs (AMD EPYC).", "r²SCAN single point, 3 runs (25 atoms): from 14 s (24 k-points, spin-polarised) to 36 s (32 k-points, spin-polarised) on 16 vCPUs (Intel Xeon), summing to 73 s.", "r²SCAN relaxation, 3 runs (25 atoms): from 5 s (20 k-points, 2 steps) to 27 s (16 k-points, 11 steps) on 16 vCPUs, summing to 46 s.", "r²SCAN single point with band energies, 2 runs (25 atoms, 32 k-points): 20 s (bands at 44 k-points) and 29 s (bands at 130 k-points) on 16 vCPUs (Intel Xeon).", "Together these used 47 vCPU-minutes."]}}